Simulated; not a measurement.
{"property": "capture of carriers at a defect's level", "host": "monoclinic HfO₂", "formula": "HfO2", "space_group": "P2_1/c", "defect": "Mg on a site of Hf next to Nb on a site of Hf", "symbol": "Mg_Hf–Nb_Hf", "level": "(-1/-2)", "series": ["Capture at the levels of Mg_Hf–Nb_Hf in monoclinic HfO₂", "Capture at the (-1/-2) level of Mg_Hf in monoclinic HfO₂, alone and with a neighbouring defect", "Capture at the (-1/-2) level of Nb_Hf in monoclinic HfO₂, alone and with a neighbouring defect"], "method": "Every value is calculated by DFT, and not measured, in our plane-wave PAW DFT code. Each is under its method's name: the screened hybrid HSE06; DD-r²SCAN, which is r²SCAN with a share of 1/ε∞ = 0.22 of unscreened exact exchange; the middle-range hybrid HISS; or plain r²SCAN, whose gap is too narrow. The cell has 144 sites, on r²SCAN's lattice, with one mean-value k-point and smooth cutoffs centred on 510 eV (HSE06 and HISS) and 540 eV (DD-r²SCAN and r²SCAN). Each charge's start came from a search of many sites, shapes and spins in r²SCAN and HSE06, on an earlier build. HSE06 relaxed those starts. To find two states that a downhill path joins, one charge's structure is then given the other charge and relaxed. Each method relaxed both states at those spins, and followed each along the line through the minima, with closed shells kept unpolarised. Lower electronic states were searched for at both minima's structures, and not at the other points. The points take a looser SCF tolerance than the default, which moved a test's energy by under 0.2 meV. Where the carrier leaves its orbital on the defect, the difference of the two curves is extended as a straight line. Levels have Kumagai and Oba's correction (Phys. Rev. B 89, 195205), and count from that method's own band edges. The ions beyond the cell are added, as a second vibration that a point charge displaces, to the relaxation energies, Huang–Rhys factors, light, barriers and cross-sections. Cross-sections follow Alkauskas, Yan and Van de Walle (Phys. Rev. B 90, 075202), on each method's anharmonic curves. All take HSE06's electron–phonon coupling with the bands within 26 meV of the edge, uncorrected for the cell's charge, and a point charge's Sommerfeld factor at HSE06's harmonic mean mass. That analysis is by our own code. There is no spin–orbit coupling, dispersion term, vibrational entropy or narrowing of the gap by vibrations.", "lab_check": {"result": "This kind missed most of the marks that were set before it was compared with measurements. Only its levels passed. The figures are HSE06's, mostly for Si, Ge and GaN, and no gate oxide or silicon nitride was checked.", "levels": "Passed in HSE06 and DD-r²SCAN, and missed in the other two. 55 of 57 were found, and missed by 0.13 eV on average (10% of the gap), and by up to 0.67. DD-r²SCAN's missed by 0.13, HISS's by 0.18 and r²SCAN's by 0.28. Differences within a host missed by 0.14 eV, which is 90% of their mean size, though those over 0.2 eV had the right sign in 93% of pairs. The only three in oxides (Ga₂O₃ and ZnO) were all about 0.4 eV too shallow (34 to 71% of their depth). HSE06's gaps of GaN and AlN are 8% too narrow, and the other hybrids' 5 to 16% too wide. Oxides' gaps may be further off.", "relaxation_energies": "Missed. 20 were too large by 0.17 eV on average (53% of the measured mean), as an offset and not a factor, and the other hybrids' were larger still. In GaN about 0.07 eV of that comes from how the measured ones are defined. Changes within a host were good to 28%, and those over 0.1 eV had the right sign in 96% of pairs. Ten phonon energies were 37% too low, largely as they leave out the ions beyond the cell.", "light": "Missed. All 16 energies were too low, by 0.45 eV on average (17%; DD-r²SCAN's missed by 12% and HISS's by 11%) and by up to 1.3 in ZnO, though changes over 0.2 eV within a host all had the right sign. Ten widths in GaN were within 11% on average, but their order was unreliable.", "cross_sections": "Missed badly. 30 of 44 got a value. The 16 that release under three times their relaxation energy were off by a median factor of 10, and by up to 10⁵. The other 14 were off by a median factor of about 6,000, and by up to 10¹⁰ or more, nearly all too low, as were all 7 at attractive centres.", "barriers": "Missed. The cross-sections' own had a value for only 11, which missed by 0.02 eV on average, or as much as their size. Of the 16 classical barriers on the curves, 8 were under 0.1 eV, and the rest were 0.12 to 2.3 eV. So a high barrier or a small cross-section here doesn't show that the real capture is slow."}, "known_error": "A random sample, of 69 levels of 25 defects, was repeated in HSE06 in a cell about twice as large, at one k-point. In gaps over 2 eV the levels moved by 0.3% of the gap on average, the relaxation energies by 1.5% of their mean and the barriers by 5% of theirs. In narrower gaps those were 1.3%, 7% and 27%, the last mostly in a few cases. Cross-sections typically moved under twofold, but at worst by over 10⁵ (in Ge). By the later, fuller set of those repeats, about one in nine distances between the minima, and one in seven Huang–Rhys factors, moved by 10% or more. Searching 26 crossings in all coordinates changed their barriers by about 20% of their mean, and lowered 5 by over 0.1 eV. In a small cell, VASP's HSE06 repeated 172 sums of the two relaxation energies to 0.3% of their mean in the wider gaps, and to 0.5% in the narrower. In one more it ended in another electronic state, and was 55% higher. A barrier that rests on an extended curve is rough. Searching 61 defects again, with three times the random moves, found a lower state at 7 of their 183 stable charges (4%).", "definitions": "Q is the mass-weighted distance along the straight line from the higher charge's minimum (x = 0) to the lower's (x = 1). A charge's relaxation energy is its energy at the other's structure above its own minimum. Its phonon energy is from the cell's curvature along Q about that minimum, and its Huang–Rhys factor counts the phonons in its relaxation. A barrier on the curves is the least classical energy at which the two states meet, with the carrier at its band's edge. Tunnelling or a crossing off the line can make a real activation energy far lower, and a repulsive centre's field adds to it. Marcus's is (released − λ)²/4λ, for the mean relaxation energy λ, where the two are within twofold. A capture is inverted if it releases more than the final charge's relaxation energy. Light's energies are vertical ones, between the level and that band's edge. They're given where they lie in the gap and both charges keep the carrier on the defect, and don't show that it glows. A width is at half height, for a Gaussian. It takes one vibration along the line for all those in the cell, and so is narrower than they would give wherever soft and stiff ones both take part. A cross-section is for direct capture by many phonons alone, into one final structure, and is the coefficient over √(3kT/m), with the density-of-states mass. It leaves out capture through excited or hydrogen-like states, other vibrations, Auger capture and light, so a real one can be far larger. The carrier is taken to be in its band, though many oxides trap holes by themselves. A host's atom between the sites, with an empty site beside it, has sometimes just swung aside by about 1 Å, with its bonds whole. A small v is a vacancy.", "notes_with_values_in_HSE06_unless_they_name_another_method": ["In this host HSE06 traps a hole with no defect, about 0.11 eV from its band's edge. So a defect binds one only by as much as its level is deeper than that."], "band_gap_eV": {"HSE06": 5.72, "DD-r²SCAN": 6.58, "HISS": 6.58, "r²SCAN": 4.59}, "level_above_valence_band_eV": {"HSE06": 4.28, "DD-r²SCAN": 4.64, "HISS": 4.67, "r²SCAN": 3.64}, "distance_between_the_minima_u½Å": {"HSE06": 1.37, "DD-r²SCAN": 1.38, "HISS": 1.37, "r²SCAN": 1.34}, "longest_move_of_an_atom_Å": {"HSE06": 0.1, "DD-r²SCAN": 0.11, "HISS": 0.11, "r²SCAN": 0.1}, "part_of_each_relaxation_energy_from_ions_beyond_the_cell_eV": 0.28, "states": [{"charge": -1, "net_spin_μB": 0, "structure_in_HSE06": "One Mg lies on a 7-fold site of Hf, with 7 O at 2.07 to 2.44 Å. One Nb lies on a 7-fold site of Hf, with 7 O at 1.84 to 2.32 Å. Those two atoms are 3.80 Å apart.", "relaxation_energy_eV": {"HSE06": 0.94, "DD-r²SCAN": 0.98, "HISS": 1.02, "r²SCAN": 0.86}, "phonon_energy_meV": {"HSE06": 55, "DD-r²SCAN": 56, "HISS": 59, "r²SCAN": 53}, "Huang_Rhys_factor": {"HSE06": 15.0, "DD-r²SCAN": 16.0, "HISS": 16.0, "r²SCAN": 14.0}}, {"charge": -2, "net_spin_μB": 1, "structure_in_HSE06": "One Mg lies on a 7-fold site of Hf, with 7 O at 2.05 to 2.49 Å. One Nb lies on a 7-fold site of Hf, with 7 O at 1.92 to 2.30 Å. Those two atoms are 3.77 Å apart.", "relaxation_energy_eV": {"HSE06": 0.95, "DD-r²SCAN": 0.99, "HISS": 1.04, "r²SCAN": 0.84}, "phonon_energy_meV": {"HSE06": 54, "DD-r²SCAN": 55, "HISS": 58, "r²SCAN": 51}, "Huang_Rhys_factor": {"HSE06": 16.0, "DD-r²SCAN": 16.0, "HISS": 17.0, "r²SCAN": 14.0}}], "electron_capture": {"reaction": "Mg_Hf–Nb_Hf(-1) + e⁻ → Mg_Hf–Nb_Hf(-2)", "centre": "repulsive", "energy_released_eV": {"HSE06": 1.44, "DD-r²SCAN": 1.94, "HISS": 1.91, "r²SCAN": 0.95}, "barrier_rests_on_an_extended_curve_in": "DD-r²SCAN and r²SCAN", "barrier_on_the_curves_eV": {"HSE06": 0.07, "r²SCAN": 0.0}, "Marcus's_barrier_eV": {"HSE06": 0.07, "DD-r²SCAN": 0.23, "HISS": 0.19, "r²SCAN": 0.0}, "emitted_light_eV": {"HSE06": 0.49, "DD-r²SCAN": 0.95, "HISS": 0.87, "r²SCAN": 0.1}, "its_width_at_0_K_eV": {"DD-r²SCAN": 0.59, "HISS": 0.62}, "absorbed_light_that_frees_the_carrier_eV": {"HSE06": 2.38, "DD-r²SCAN": 2.92, "HISS": 2.93, "r²SCAN": 1.81}, "direct_multiphonon_cross_section_at_300_K_cm²": {"HSE06": 2.9e-17, "DD-r²SCAN": 1.1e-18, "HISS": 2.9e-18, "r²SCAN": 1.1e-16}, "its_range_among_the_hybrids_in_decades": 1.4, "in_HSE06": {"coupling_eV_per_u½Å": 0.049, "coupling_taken_at": "Mg_Hf–Nb_Hf(-2)", "Sommerfeld_factor_at_300_K": 0.009, "coefficient_at_300_K_cm³_per_s": 2.7e-10, "cross_section_cm²": {"150 K": 6.2e-18, "450 K": 6.5e-17}, "its_activation_energy_near_300_K_eV": 0.05}}, "hole_capture": {"reaction": "Mg_Hf–Nb_Hf(-2) + h⁺ → Mg_Hf–Nb_Hf(-1)", "centre": "attractive", "energy_released_eV": {"HSE06": 4.28, "DD-r²SCAN": 4.64, "HISS": 4.67, "r²SCAN": 3.64}, "barrier_on_the_curves_eV": {"HSE06": "over 2.5", "DD-r²SCAN": "over 2.5", "HISS": "over 2.5", "r²SCAN": "over 2.5"}, "Marcus's_barrier_eV": {"HSE06": "over 2.5", "DD-r²SCAN": "over 2.5", "HISS": "over 2.5", "r²SCAN": 2.28}, "emitted_light_eV": {"HSE06": 3.34, "DD-r²SCAN": 3.66, "HISS": 3.64, "r²SCAN": 2.78}, "its_width_at_0_K_eV": {"HSE06": 0.57, "DD-r²SCAN": 0.58, "HISS": 0.6, "r²SCAN": 0.54}, "absorbed_light_that_frees_the_carrier_eV": {"HSE06": 5.23, "DD-r²SCAN": 5.63, "HISS": 5.71, "r²SCAN": 4.48}, "doubts_on_the_cross_section": "In HSE06 the capture releases over three times its relaxation energy, where one vibration gives far too little, and other routes usually take over. The coupling along the line is very weak, as it is where symmetry forbids it, so other vibrations, or a band just past the edge, may carry the capture. An attractive centre often captures much faster through its hydrogen-like states.", "direct_multiphonon_cross_section_at_300_K_cm²": {"HSE06": "under 1e-24", "DD-r²SCAN": "under 1e-24", "HISS": "under 1e-24", "r²SCAN": "under 1e-24"}, "in_HSE06": {"coupling_eV_per_u½Å": 0.002, "coupling_taken_at": "Mg_Hf–Nb_Hf(-1)", "Sommerfeld_factor_at_300_K": 30.0}}, "agreement_between_methods": {"the_level_lies": {"in the gap's upper half": "HSE06, DD-r²SCAN, HISS and r²SCAN"}, "the_lower_barrier_on_the_curves_is": {"the electron's": "HSE06, DD-r²SCAN, HISS and r²SCAN"}, "the_electron's_capture_is": {"inverted": "HSE06, DD-r²SCAN, HISS and r²SCAN"}, "the_hole's_capture_is": {"inverted": "HSE06, DD-r²SCAN, HISS and r²SCAN"}, "range_of_λ_among_the_hybrids_as_percent_of_its_mean": 9}, "atoms_in_HSE06": {"orbital_that_takes_the_carrier": "By Löwdin's projections at x = 0.5 and one k-point, which can make like atoms differ, it has 74% on Nb1 (mostly d), and 1% on the half of the atoms that is furthest from the defect.", "bonds_and_near_distances_that_change_most_Å_from_-1_to_-2": ["O3–Nb1 2.064 → 2.171", "Hf3–O3 2.338 → 2.233", "Hf1–O1 2.185 → 2.083", "O1–Nb1 1.835 → 1.921", "O2–Nb1 1.964 → 2.039", "Hf2–O2 2.109 → 2.039"], "columns": "atom | place at x = 0, in Å from the defect's middle | move to x = 1, in Å | moments at x = 0 and 1, in μB | Bader charges likewise", "nearest_atoms": ["Mg1 | -1.41 -1.25 0.23 | 0.04 0.02 0.01 | 0.00 0.00 | 1.77 1.77", "Nb1 | 1.41 1.25 -0.23 | 0.02 0.01 -0.03 | 0.00 0.77 | 2.92 2.53", "O1 | 0.34 -0.09 0.43 | 0.02 -0.07 0.04 | 0.00 0.03 | -1.24 -1.32", "O2 | -0.17 2.37 -0.52 | -0.04 0.06 -0.03 | 0.00 0.02 | -1.30 -1.33", "O3 | 2.07 2.70 1.09 | 0.00 0.08 0.07 | 0.00 0.03 | -1.36 -1.39", "O4 | 0.75 0.68 -2.10 | -0.01 -0.01 -0.03 | 0.00 0.01 | -1.32 -1.33", "O5 | -0.27 -2.78 -0.56 | -0.01 -0.02 0.01 | 0.00 0.00 | -1.39 -1.39", "O6 | 2.96 0.23 -1.17 | 0.06 -0.03 -0.06 | 0.00 0.02 | -1.36 -1.39", "O7 | -0.67 -1.93 2.10 | -0.01 -0.01 0.02 | 0.00 0.00 | -1.38 -1.38", "O8 | -2.10 0.20 -1.26 | -0.01 0.00 0.00 | 0.00 0.00 | -1.43 -1.44", "O9 | 2.59 0.27 1.36 | 0.03 -0.01 0.01 | 0.00 0.01 | -1.38 -1.39", "O10 | -3.05 -2.42 1.20 | -0.01 0.00 0.00 | 0.00 0.00 | -1.44 -1.44", "O11 | -2.56 0.31 1.40 | 0.00 0.01 0.00 | 0.00 0.00 | -1.42 -1.42", "O12 | 2.53 2.86 -1.46 | 0.01 0.01 -0.01 | 0.00 0.01 | -1.40 -1.40", "Hf1 | 1.00 -0.88 2.36 | -0.01 0.02 -0.03 | 0.00 0.01 | 2.76 2.75", "Hf2 | -1.44 3.90 0.19 | 0.01 -0.01 -0.01 | 0.00 0.01 | 2.77 2.76", "Hf3 | 1.00 4.35 2.37 | 0.01 -0.01 0.00 | 0.00 0.01 | 2.76 2.76"]}, "curves_in_HSE06": {"columns": "x | Q in u½Å | the cell's energy in eV above its own minimum, of Mg_Hf–Nb_Hf(-1) | of Mg_Hf–Nb_Hf(-2). Brackets mark a point that the curve leaves out, as one charge's electrons are changing their state there or before it, and a dash one that wasn't obtained.", "points": ["-1.86 | -2.55 | 2.614 | –", "-1.38 | -1.90 | 1.412 | –", "-0.92 | -1.27 | 0.610 | (2.309)", "-0.46 | -0.63 | 0.146 | 1.408", "0.00 | 0.00 | 0.000 | 0.664", "0.25 | 0.34 | 0.042 | 0.373", "0.50 | 0.69 | 0.167 | 0.165", "0.75 | 1.03 | 0.373 | 0.041", "1.00 | 1.37 | 0.656 | 0.000", "1.46 | 2.01 | 1.378 | 0.138", "1.96 | 2.69 | 2.442 | 0.598", "2.47 | 3.39 | 3.829 | 1.400", "3.01 | 4.13 | 5.605 | 2.602"]}, "host_crystal": {"primitive_cell_Å": ["5.1136 0.0000 -0.0068", "0.0000 5.1816 0.0000", "-0.8647 0.0000 5.2237"], "supercell_matrix": [[-1, 2, -1], [1, 2, 1], [2, -1, -1]], "nearest_image_Å": 12.4, "means_over_directions_in_r²SCAN": {"optical_permittivity": 4.55, "static_permittivity": 17.6, "mean_longitudinal_optical_phonon_meV": 83}, "masses_of_one_band_and_valley_in_HSE06": {"electron": {"density_of_states": 1.6, "harmonic_mean": 1.3}, "hole": {"density_of_states": 3.1, "harmonic_mean": 2.7}}}, "run_times": ["HSE06 relaxation and search for lower electronic states in our DFT code, 3 runs (144 atoms): 31 to 46 s each on one H100.", "HSE06 in our DFT code: both charges' relaxations, the points of both curves, and the searches for lower electronic states (144 atoms): 292 s on one H100.", "HSE06 relaxation of the perfect supercell, and band edges in the primitive cell, in our DFT code (144 atoms): 19 s on one H200.", "HSE06 electron–phonon couplings with the band edges in our DFT code (144 atoms): 182 s on one H100.", "DD-r²SCAN in our DFT code: both charges' relaxations, the points of both curves, and the searches for lower electronic states (144 atoms): 326 s on one H100.", "DD-r²SCAN relaxation of the perfect supercell, and band edges in the primitive cell, in our DFT code (144 atoms): 17 s on one H200.", "HISS in our DFT code: both charges' relaxations, the points of both curves, and the searches for lower electronic states (144 atoms): 377 s on one H100.", "HISS relaxation of the perfect supercell, and band edges in the primitive cell, in our DFT code (144 atoms): 49 s on one H200.", "r²SCAN in our DFT code: both charges' relaxations, the points of both curves, and the searches for lower electronic states (144 atoms): 1,315 s on 32 vCPUs (AMD EPYC 9755).", "r²SCAN relaxation of the perfect supercell, and band edges in the primitive cell, in our DFT code (144 atoms): 20 s on 32 vCPUs (AMD EPYC)."]}